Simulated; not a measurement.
{"formula": "C18H20Ag2N4O6S2", "space_group": "P-1", "property": "refractive index and optical absorption", "method": {"name": "r²SCAN+rVV10 by independent particles, moved to HSE06's gap, without excitons, local fields, phonons or spin–orbit coupling", "program": "dft", "known_error": "In our tests on 54 crystals with direct gaps over 1.2 eV, it missed the refractive index measured below the gap by 3% on average, while Abbe numbers were about a quarter too high, and absorption near the edge was often only half the measured."}, "notes": ["Local fields would lower the index and the absorption most for light polarised perpendicular to its chains.", "The onsets share the error of HSE06's gap. In our tests on 80 compounds of Cu or Ag, HSE06 missed the measured gap by 0.35 eV on average, and was usually too narrow.", "Coordinates of k are in the reciprocal axes of the conventional cell.", "The remaining notes are on the crystal's structure and ground state.", "r²SCAN+rVV10 puts Cu's and Ag's filled d levels too high, so such a compound's gap is typically 0.6 to 1.1 eV too narrow, and can close."], "caution": "Some of these results are doubtful; see the notes after them.", "values": {"refractive_index_at_long_wavelengths": 1.78, "electronic_permittivity": 3.17, "refractive_index_at_589_nm": 1.82, "refractive_index_at_589_nm_by_polarisation": {"at 28° from b": 1.63, "at 45° from a": 1.89, "at 44° from c": 1.92}, "birefringence_at_long_wavelengths": 0.257, "birefringence_at_589_nm": 0.289, "abbe_number": 27, "onset_of_direct_absorption_at_1_per_μm_eV": 3.87, "onset_above_band_gap_eV": 0.22, "onset_of_direct_absorption_at_10_per_μm_eV": 4.78, "direct_absorption_at_589_nm_per_μm": 0, "efficiency_of_an_ideal_solar_cell_0.5_μm_thick_by_direct_absorption_percent": 0.3}, "structure": {"cell": {"a": 7.318, "b": 7.599, "c": 9.796, "alpha": 109.76, "beta": 94, "gamma": 93.53}, "sites": [["Ag", "2i", 0.0564, 0.1066, 0.1651], ["C", "2i", 0.0562, 0.9345, 0.4453], ["C", "2i", 0.2182, 0.4858, 0.1552], ["C", "2i", 0.2073, 0.3715, 1.0086], ["C", "2i", 0.2458, 1.0229, 0.4403], ["C", "2i", 0.3278, 0.826, 0.9856], ["C", "2i", 0.3745, 0.4996, 0.2495], ["C", "2i", 0.3523, 0.2682, 0.9514], ["C", "2i", 0.4939, 0.721, 0.9544], ["C", "2i", 0.4858, 0.6074, 0.8092], ["O", "2i", 0.1547, 0.4775, 0.6661], ["O", "2i", 0.3039, 0.9309, 0.1096], ["O", "2i", 0.328, 0.732, 0.6158], ["N", "2i", 0.2099, 0.7947, 0.8657], ["N", "2i", 0.235, 0.1819, 0.3868], ["H", "2i", 0.0188, 0.1086, 0.664], ["H", "2i", 0.0724, 0.8069, 0.4709], ["H", "2i", 0.1029, 0.562, 0.1987], ["H", "2i", 0.0833, 0.3614, 0.9382], ["H", "2i", 0.1935, 0.2938, 0.4658], ["H", "2i", 0.3235, 0.9204, 0.3657], ["H", "2i", 0.3217, 0.0669, 0.549], ["H", "2i", 0.3816, 0.5856, 0.3639], ["H", "2i", 0.3639, 0.2206, 0.3687], ["H", "2i", 0.3444, 0.1783, 0.838], ["S", "2i", 0.282, 0.6446, 0.7208]], "relaxed_in": "r²SCAN+rVV10", "starting_structure": "a measured one from the Crystallography Open Database"}, "ground_state": {"method": "r²SCAN+rVV10", "program": "dft", "energy_above_hull_meV_per_atom": 240, "magnetic_order": "none"}, "notes_on_the_results": {"notes": ["Every transition is moved up by 1.14 eV, which makes the least direct gap 3.66 eV, as in HSE06. That is also its band gap, to within 0.02 eV.", "The transition across r²SCAN+rVV10's least direct gap, at a point near k = (−0.24, 0.06, 0.34), is weak: its Kane energy 2|p|²/m is 0.01 eV, as a mean over polarisations. The first transition at that point whose mean Kane energy is 1 eV or more lies 1.97 eV higher.", "Some polarisation reaches 1 per μm at 3.66 eV, but from 4.26 to 4.56 eV none does, and only at 4.59 eV do they all. The first polarisation lies at 31° from c and the last at 10° from b, 72° apart. In between, the strongest absorption falls back to 0.16 per μm, at 3.79 eV.", "Up to 11 eV, the mean ε₂, smoothed, has 5 peaks, of which the lowest in energy and the most prominent are 3.6 at 5.6 eV, 3.1 at 6.2 eV, 1.9 at 6.9 eV and 1.8 at 7.6 eV.", "A weaker band lies below the main absorption, and the onset at 1 per μm may be either's.", "The remaining notes are on the crystal's structure and ground state.", "Its volume ends 5% smaller than in the measured structure from which it began. The calculation leaves out thermal and zero-point expansion."]}, "run_times": {"this_property": ["HSE06 single point with band energies (52 atoms, 24 k-points, bands at 6 k-points): 45 s on 32 vCPUs (AMD EPYC).", "r²SCAN+rVV10 single point with independent-particle optics, 2 runs (52 atoms, 36 k-points): 34 s (1 k-point for the optics, 73 empty bands) and 6.9 min (125 empty bands) on 16 vCPUs (AMD EPYC).", "Together these used 2.4 vCPU-hours."]}}